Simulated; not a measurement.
{"formula": "C14H10Br2CuN4", "space_group": "P2_1/c", "property": "orbital make-up of the electronic states", "method": {"name": "r²SCAN+rVV10, with Löwdin's projections of the states", "program": "our DFT code", "known_error": "In our tests on 61 crystals, our DFT code and VASP agreed within 0.05 eV on a centre and 1 point on a share nine times in ten, but another choice of orbitals often changes a share by 10 to 60% of itself, and typically moves a centre by 0.1 eV, or by 0.3 for an early metal's d and 0.7 for a metal's p."}, "notes": ["Our DFT code projects the states on free atoms' orbitals, made orthogonal by Löwdin's method, and our own script averages over energy, so counts and shares are approximate.", "A shell's centre is the mean energy of the middle 80% of its filled states, over all its element's atoms, and its marks are the means around their 10% and 90% points. Its count includes its share of the bonds, so a formally empty shell has one too.", "What a shell has below the lowest energy that is counted, as in the 2s bands of N, O and F, is left out, so its count can be short.", "Energies are from the valence-band top, and states are counted down to −12 eV. A shell may have gaps between its marks, so its centre is a mean and needn't be a level. Weight in a distant band can pull a mark far out, and the centre too.", "The shares of the highest filled and the lowest empty state are means over any states that are degenerate with them. Those within 0.3 eV can differ, since a flatter band nearby can outweigh that state.", "The rest of the states lies in shells that aren't named, such as most elements' outer s, or in no orbital, as between the atoms. Most metals' empty p shells aren't projected on, so their neighbours' counts and shares take in part of that weight.", "These states are calculated without spin–orbit coupling, which would split Br 4p.", "The remaining notes are on the crystal's structure and ground state.", "Without a U, the gap in r²SCAN+rVV10 of a compound with moments on an open d shell can be several times too narrow.", "r²SCAN+rVV10 can choose the wrong magnetic order, or give one to a crystal that really has none."], "structure": {"cell": {"a": 4.015, "b": 12.493, "c": 13.419, "beta": 94.21}, "sites": [["Cu", "2a", 0, 0, 0], ["C", "4e", 0.0638, 0.2275, 0.7801], ["C", "4e", 0.06, 0.6776, 0.183], ["C", "4e", 0.1433, 0.7227, 0.5381], ["C", "4e", 0.1797, 0.6793, 0.0884], ["C", "4e", 0.3386, 0.5874, 0.0429], ["C", "4e", 0.4005, 0.5869, 0.9414], ["C", "4e", 0.4416, 0.0016, 0.6009], ["N", "4e", 0.024, 0.6353, 0.579], ["N", "4e", 0.075, 0.1349, 0.8291], ["H", "4e", 0.0576, 0.6061, 0.2285], ["H", "4e", 0.1602, 0.2256, 0.7067], ["H", "4e", 0.2201, 0.7109, 0.4634], ["H", "4e", 0.3214, 0.6534, 0.8935], ["H", "4e", 0.406, 0.0037, 0.6803], ["Br", "4e", 0.4049, 0.0806, 0.1209]], "relaxed_in": "r²SCAN+rVV10", "starting_structure": "a measured one from the Crystallography Open Database"}, "values": {"filled_shells": {"Cu 3d": {"electrons_per_atom": 9.4, "centre_eV": -2.35, "lower_mark_eV": -4.0, "upper_mark_eV": -1.0}, "C 2p": {"electrons_per_atom": 2.6, "centre_eV": -5.49, "lower_mark_eV": -9.3, "upper_mark_eV": -2.0}, "N 2p": {"electrons_per_atom": 3.0, "centre_eV": -4.75, "lower_mark_eV": -8.3, "upper_mark_eV": -1.6}, "H 1s": {"electrons_per_atom": 0.6, "centre_eV": -6.49, "lower_mark_eV": -9.5, "upper_mark_eV": -3.8}, "Br 4p": {"electrons_per_atom": 5.6, "centre_eV": -1.54, "lower_mark_eV": -3.4, "upper_mark_eV": -0.6}}, "shares_within_0.3_eV_of_the_valence_band_top_percent": {"Br 4p": 44, "Cu 3d": 24, "N 2p": 18, "C 2p": 5, "H 1s": 1, "the rest": 9}, "shares_within_0.3_eV_of_the_conduction_band_bottom_percent": {"Cu 3d": 46, "Br 4p": 26, "N 2p": 14, "C 2p": 5, "H 1s": 1, "the rest": 8}, "shares_of_the_highest_filled_state_percent": {"Br 4p": 48, "Cu 3d": 22, "N 2p": 17, "C 2p": 5, "H 1s": 1, "the rest": 8}, "shares_of_the_lowest_empty_state_percent": {"Cu 3d": 47, "Br 4p": 25, "N 2p": 14, "C 2p": 5, "H 1s": 1, "the rest": 8}}, "ground_state": {"method": "r²SCAN+rVV10", "program": "our DFT code", "energy_above_hull_meV_per_atom": 308, "magnetic_order": "antiferromagnetic"}, "run_times": {"this_property": ["Our DFT code, r²SCAN+rVV10 single point with density of states (124 atoms, 3×3×3 k-mesh, 175-point k-mesh for the density of states, spin-polarised): 8.7 min on 16 vCPUs (AMD EPYC)."]}}